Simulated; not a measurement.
{"formula": "Zr4Pt2N", "space_group": "Fd-3m", "property": "orbital make-up of the electronic states", "method": {"name": "r²SCAN, with Löwdin's projections of the states", "program": "our DFT code", "known_error": "In our tests on 61 crystals, our DFT code and VASP agreed within 0.05 eV on a centre and 1 point on a share nine times in ten, but another choice of orbitals often changes a share by 10 to 60% of itself, and typically moves a centre by 0.1 eV, or by 0.3 for an early metal's d and 0.7 for a metal's p."}, "notes": ["Our DFT code projects the states on free atoms' orbitals, made orthogonal by Löwdin's method, and our own script averages over energy, so counts and shares are approximate.", "A shell's centre is the mean energy of the middle 80% of its filled states, over all its element's atoms, and its marks are the means around their 10% and 90% points. Its count includes its share of the bonds, so a formally empty shell has one too.", "What a shell has below the lowest energy that is counted, as in the 2s bands of N, O and F, is left out, so its count can be short.", "Energies are from the Fermi level, and states are counted down to −12 eV. A shell may have gaps between its marks, so its centre is a mean and needn't be a level. Weight in a distant band can pull a mark far out, and the centre too.", "Densities of states are of both spins, and are converged to about 5%, except beside narrow peaks and in dips. Those at the Fermi level are averaged over about 0.1 eV, so beside a steep edge they take in its tail.", "The rest of the states lies in shells that aren't named, such as most elements' outer s, or in no orbital, as between the atoms. Most metals' empty p shells aren't projected on, so their neighbours' counts and shares take in part of that weight.", "These states are calculated without spin–orbit coupling, which would split Pt 5d."], "structure": {"origin_choice": 2, "cell": {"a": 12.514}, "sites": [["Zr", "16c", 0, 0, 0], ["Zr", "48f", 0.4427, 0.125, 0.125], ["Pt", "32e", 0.2194, 0.2194, 0.2194], ["N", "16d", 0.5, 0.5, 0.5]], "relaxed_in": "r²SCAN", "starting_structure": "a calculated one from the Materials Project"}, "values": {"filled_shells": {"Zr 4d": {"electrons_per_atom": 2.9, "centre_eV": -2.73, "lower_mark_eV": -5.4, "upper_mark_eV": -0.5}, "Pt 5d": {"electrons_per_atom": 8.8, "centre_eV": -4.15, "lower_mark_eV": -5.1, "upper_mark_eV": -2.9}, "N 2p": {"electrons_per_atom": 4.1, "centre_eV": -4.59, "lower_mark_eV": -5.9, "upper_mark_eV": -3.1}}, "states_at_the_fermi_level_per_eV_per_atom": 0.2, "mean_states_per_eV_per_atom_in_ranges_from_the_fermi_level": {"−1.5 to 0 eV": 0.61, "−0.3 to 0 eV": 0.43, "0 to 0.3 eV": 0.42, "0 to 1.5 eV": 0.69}, "shares_at_the_fermi_level_percent": {"Zr 4d": 74, "Pt 5d": 12, "N 2p": 1, "the rest": 13}, "states_at_the_fermi_level_per_eV_per_atom_of_its_element": {"Zr 4d": 0.25, "Pt 5d": 0.082, "N 2p": 0.011}}, "ground_state": {"method": "r²SCAN", "program": "our DFT code", "energy_above_hull_meV_per_atom": 1, "magnetic_order": "none"}, "notes_on_the_results": {"notes": ["Within 1.5 eV of the Fermi level the density of states, per eV and atom and averaged over about 0.1 eV, is highest (1.25) at +0.45 eV. It stays above half of that from +0.23 to +0.88 eV. Within 1.5 eV of the Fermi level it is lowest (0.20) at the Fermi level."]}, "run_times": {"this_property": ["Our DFT code, r²SCAN single point with density of states (28 atoms, 5×5×5 k-mesh, 9×9×9 k-mesh for the density of states): 36 s on 16 vCPUs (AMD EPYC)."]}}